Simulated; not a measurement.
{"formula": "Ca3Mg2Au3", "space_group": "P6_3/mcm", "property": "orbital make-up of the electronic states", "method": {"name": "r²SCAN, with Löwdin's projections of the states", "program": "our DFT code", "known_error": "In our tests on 61 crystals, our DFT code and VASP agreed within 0.05 eV on a centre and 1 point on a share nine times in ten, but another choice of orbitals often changes a share by 10 to 60% of itself, and typically moves a centre by 0.1 eV, or by 0.3 for an early metal's d and 0.7 for a metal's p."}, "notes": ["Our DFT code projects the states on free atoms' orbitals, made orthogonal by Löwdin's method, and our own script averages over energy, so counts and shares are approximate.", "A shell's centre is the mean energy of the middle 80% of its filled states, over all its element's atoms, and its marks are the means around their 10% and 90% points. Its count includes its share of the bonds, so a formally empty shell has one too.", "Energies are from the Fermi level, and states are counted down to −12 eV. A shell may have gaps between its marks, so its centre is a mean and needn't be a level. Weight in a distant band can pull a mark far out, and the centre too.", "Densities of states are of both spins, and are converged to about 5%, except beside narrow peaks and in dips. Those at the Fermi level are averaged over about 0.1 eV, so beside a steep edge they take in its tail.", "The empty d shell of Ca is projected on for the shares, and not for the counts.", "The d shell of Ca is wide enough to take in part of the neighbours' states, so its weight at the Fermi level can be too high.", "These states are calculated without spin–orbit coupling, which would split Au 5d."], "caution": "Some of these results are doubtful; see the notes after them.", "structure": {"cell": {"a": 8.6, "c": 5.975}, "sites": [["Ca", "6g", 0.2701, 0, 0.25], ["Mg", "4d", "1/3", "2/3", 0], ["Au", "6g", 0.6058, 0, 0.25]], "relaxed_in": "r²SCAN", "starting_structure": "a calculated one from the Alexandria database"}, "values": {"filled_shells": {"Au 5d": {"electrons_per_atom": 9.8, "centre_eV": -4.89, "lower_mark_eV": -5.3, "upper_mark_eV": -4.4}}, "states_at_the_fermi_level_per_eV_per_atom": 0.56, "mean_states_per_eV_per_atom_in_ranges_from_the_fermi_level": {"−1.5 to 0 eV": 0.38, "−0.3 to 0 eV": 0.44, "0 to 0.3 eV": 0.58, "0 to 1.5 eV": 0.54}, "shares_at_the_fermi_level_percent": {"Ca 3d": 40, "Au 5d": 3, "the rest": 57}, "states_at_the_fermi_level_per_eV_per_atom_of_its_element": {"Ca 3d": 0.59, "Au 5d": 0.042}}, "ground_state": {"method": "r²SCAN", "program": "our DFT code", "energy_above_hull_meV_per_atom": 43, "magnetic_order": "none"}, "notes_on_the_results": {"notes": ["Within 1.5 eV of the Fermi level the density of states, per eV and atom and averaged over about 0.1 eV, is highest (0.65) at +0.90 eV. It stays above half of that from −0.68 to +1.48 eV. Within 1.5 eV of the Fermi level it is lowest (0.27) at the upper end of that range.", "The rest of the states lies in shells that aren't named, such as most elements' outer s, or in no orbital, as between the atoms. At the Fermi level it is so large that the named shells are a poor description. Most metals' empty p shells aren't projected on, so their neighbours' counts and shares take in part of that weight."]}, "run_times": {"this_property": ["Our DFT code, r²SCAN single point with density of states, 2 runs (16 atoms, 150 k-points, 891-point k-mesh for the density of states): 25 to 29 s each on 16 vCPUs (Intel Xeon).", "Of these, the runs added for the analysis of the shells (methods run: r²SCAN) used 6.7 vCPU-minutes.", "Of these, the runs added for the analysis of the Fermi level (methods run: r²SCAN) used 7.7 vCPU-minutes.", "A calculation may also rest on runs that weren't added for it."]}}